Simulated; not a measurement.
{"series": "The ions of M(CO)5(CNMe), in the gas", "what_changes": "the central atom, M", "about": "These values are gathered from the members' own records, and the series may have further members that aren't given here. A pair of members is compared in the methods that have both. The methods disagree on it if two put it in opposite orders, each by more than any stated margin, and it's otherwise too close to tell if one is within that margin. Signs are counted likewise. A percentage is null where the mean size is within the margin. Agreement between methods doesn't show that they're right.", "quantities": [{"quantity": "the vertical ionisation energy, in eV", "methods_and_checks": ["Single points in PySCF, in a triple-zeta basis with diffuse functions (quadruple zeta for CCSD(T)), on ωB97X-D3(BJ) structures, with a shared spin–orbit shift and, unless the value is vertical, zero-point energy. A member may never have been made. The check that follows covers only the members that are marked as within it. On 24 measured vertical ionisation energies of transition metals' compounds (d⁰ and d¹⁰ halides and oxides, metallocenes and two carbonyls), ωB97M-V is off by a mean of 0.22 eV (2.3%), which passes the limit of 5% that was set beforehand, as do its trends."], "members": [{"member": "Cr(CO)5(CNMe)", "note": "It's within the check. The double hybrid lies 0.63 eV outside the other functionals' range for this value. Either side may be wrong, as where one determinant describes a species badly.", "ωB97M-V": 7.37, "PBE0-D3(BJ)": 7.66, "r²SCAN-D4": 7.86, "B2GP-PLYP-D3(BJ)": 8.49}, {"member": "Mo(CO)5(CNMe)", "note": "It's within the check. ωB97M-V lies 0.32 eV outside the other functionals' range for this value, so the main value is unsure. In smaller compounds of transition metals where it did so, CCSD(T) usually lay towards the others.", "ωB97M-V": 7.49, "PBE0-D3(BJ)": 7.81, "r²SCAN-D4": 7.91, "B2GP-PLYP-D3(BJ)": 7.87}, {"member": "W(CO)5(CNMe)", "note": "ωB97M-V lies 0.34 eV outside the other functionals' range for this value, so the main value is unsure. In smaller compounds of transition metals where it did so, CCSD(T) usually lay towards the others.", "ωB97M-V": 7.38, "PBE0-D3(BJ)": 7.72, "r²SCAN-D4": 7.81, "B2GP-PLYP-D3(BJ)": 7.74}], "agreement": {"margin": 0.05, "all methods": {"on_each_member's_sign": {"agree": 3, "disagree": 0}, "on_each_pair's_order": {"agree": 1, "disagree": 2}}, "PBE0-D3(BJ) against ωB97M-V": {"on_each_member's_sign": {"agree": 3, "disagree": 0}, "on_each_pair's_order": {"agree": 2, "disagree": 0, "too_close_to_tell": 1}, "mean_difference": 0.317, "mean_absolute_difference_as_percent_of_the_mean_size": 4.3, "mean_absolute_difference_in_changes_between_members_as_percent_of_their_mean_size": 41.7}, "r²SCAN-D4 against ωB97M-V": {"on_each_member's_sign": {"agree": 3, "disagree": 0}, "on_each_pair's_order": {"agree": 1, "disagree": 0, "too_close_to_tell": 2}, "mean_difference": 0.447, "mean_absolute_difference_as_percent_of_the_mean_size": 6.0, "mean_absolute_difference_in_changes_between_members_as_percent_of_their_mean_size": 58.3}, "B2GP-PLYP-D3(BJ) against ωB97M-V": {"on_each_member's_sign": {"agree": 3, "disagree": 0}, "on_each_pair's_order": {"agree": 1, "disagree": 1, "too_close_to_tell": 1}, "mean_difference": 0.62, "mean_absolute_difference_as_percent_of_the_mean_size": 8.4, "mean_absolute_difference_in_changes_between_members_as_percent_of_their_mean_size": 633.3}}}, {"quantity": "the adiabatic ionisation energy, in eV", "methods_and_checks": ["Single points in PySCF, in a triple-zeta basis with diffuse functions (quadruple zeta for CCSD(T)), on ωB97X-D3(BJ) structures, with a shared spin–orbit shift and, unless the value is vertical, zero-point energy. A member may never have been made. Each ion has the lowest form that any start reached. Other isomers weren't searched for, and may lie lower. The check that follows covers only the members that are marked as within it. On 23 measured adiabatic ionisation energies of transition metals' compounds (small oxides, carbonyls, Cp compounds and three monofluorides), ωB97M-V is off by a mean of 0.22 eV (2.9%), which passes the limit of 5% that was set beforehand, as do its trends."], "members": [{"member": "Cr(CO)5(CNMe)", "note": "ωB97M-V lies 0.50 eV outside the other functionals' range for this value, so the main value is unsure. In smaller compounds of transition metals where it did so, CCSD(T) usually lay towards the others. The double hybrid lies 0.71 eV outside the other functionals' range for this value. Either side may be wrong, as where one determinant describes a species badly.", "ωB97M-V": 6.92, "PBE0-D3(BJ)": 7.41, "r²SCAN-D4": 7.72, "B2GP-PLYP-D3(BJ)": 8.43}, {"member": "Mo(CO)5(CNMe)", "note": "ωB97M-V lies 0.45 eV outside the other functionals' range for this value, so the main value is unsure. In smaller compounds of transition metals where it did so, CCSD(T) usually lay towards the others.", "ωB97M-V": 7.15, "PBE0-D3(BJ)": 7.6, "r²SCAN-D4": 7.76, "B2GP-PLYP-D3(BJ)": 7.7}, {"member": "W(CO)5(CNMe)", "note": "ωB97M-V lies 0.44 eV outside the other functionals' range for this value, so the main value is unsure. In smaller compounds of transition metals where it did so, CCSD(T) usually lay towards the others.", "ωB97M-V": 7.21, "PBE0-D3(BJ)": 7.65, "r²SCAN-D4": 7.81, "B2GP-PLYP-D3(BJ)": 7.68}], "agreement": {"margin": 0.05, "all methods": {"on_each_member's_sign": {"agree": 3, "disagree": 0}, "on_each_pair's_order": {"agree": 0, "disagree": 2, "too_close_to_tell": 1}}, "PBE0-D3(BJ) against ωB97M-V": {"on_each_member's_sign": {"agree": 3, "disagree": 0}, "on_each_pair's_order": {"agree": 2, "disagree": 0, "too_close_to_tell": 1}, "mean_difference": 0.46, "mean_absolute_difference_as_percent_of_the_mean_size": 6.5, "mean_absolute_difference_in_changes_between_members_as_percent_of_their_mean_size": 17.2}, "r²SCAN-D4 against ωB97M-V": {"on_each_member's_sign": {"agree": 3, "disagree": 0}, "on_each_pair's_order": {"agree": 1, "disagree": 0, "too_close_to_tell": 2}, "mean_difference": 0.67, "mean_absolute_difference_as_percent_of_the_mean_size": 9.4, "mean_absolute_difference_in_changes_between_members_as_percent_of_their_mean_size": 69.0}, "B2GP-PLYP-D3(BJ) against ωB97M-V": {"on_each_member's_sign": {"agree": 3, "disagree": 0}, "on_each_pair's_order": {"agree": 0, "disagree": 2, "too_close_to_tell": 1}, "mean_difference": 0.843, "mean_absolute_difference_as_percent_of_the_mean_size": 11.9, "mean_absolute_difference_in_changes_between_members_as_percent_of_their_mean_size": 358.6}}}, {"quantity": "the adiabatic electron affinity, in eV", "methods_and_checks": ["Single points in PySCF, in a triple-zeta basis with diffuse functions (quadruple zeta for CCSD(T)), on ωB97X-D3(BJ) structures, with a shared spin–orbit shift and, unless the value is vertical, zero-point energy. A member may never have been made. Each ion has the lowest form that any start reached. Other isomers weren't searched for, and may lie lower. The check that follows covers only the members that are marked as within it. On 36 measured adiabatic electron affinities of transition metals' compounds (mostly oxides and carbonyls, with only two halides), ωB97M-V is off by a mean of 0.20 eV (9.8%), which passes the limit of 12% that was set beforehand, as do its trends."], "members": [{"member": "Cr(CO)5(CNMe)", "note": "Cr(CO)5(CNMe)⁻ has 1 stretched or broken Cr–C bond (6.28 Å). Without the long bond, its pieces are C5CrO5 (Hirshfeld charge -0.95) and C2H3N (Hirshfeld charge -0.05). So this value isn't comparable with an intact ion's. In the reference determinant of B2GP-PLYP-D3(BJ), Cr(CO)5(CNMe)⁻ is a mixture of spins (⟨S²⟩ is 1.07, against 0.75 for a pure doublet), which makes B2GP-PLYP-D3(BJ) less sure.", "ωB97M-V": 0.44, "PBE0-D3(BJ)": 0.55, "r²SCAN-D4": 0.72, "B2GP-PLYP-D3(BJ)": -0.14}, {"member": "Mo(CO)5(CNMe)", "note": "The lowest form found of Mo(CO)5(CNMe)⁻ doesn't hold its electron in ωB97M-V."}, {"member": "W(CO)5(CNMe)", "note": "W(CO)5(CNMe)⁻ has 1 stretched or broken W–C bond (6.72 Å). Without the long bond, its pieces are C5O5W (Hirshfeld charge -0.94) and C2H3N (Hirshfeld charge -0.06). So this value isn't comparable with an intact ion's.", "ωB97M-V": 0.3, "PBE0-D3(BJ)": 0.35, "r²SCAN-D4": 0.49, "B2GP-PLYP-D3(BJ)": 0.21}], "agreement": {"margin": 0.05, "all methods": {"on_each_member's_sign": {"agree": 1, "disagree": 1}, "on_each_pair's_order": {"agree": 0, "disagree": 1}}, "PBE0-D3(BJ) against ωB97M-V": {"on_each_member's_sign": {"agree": 2, "disagree": 0}, "on_each_pair's_order": {"agree": 1, "disagree": 0}, "mean_difference": 0.08, "mean_absolute_difference_as_percent_of_the_mean_size": 21.6, "mean_absolute_difference_in_changes_between_members_as_percent_of_their_mean_size": 42.9}, "r²SCAN-D4 against ωB97M-V": {"on_each_member's_sign": {"agree": 2, "disagree": 0}, "on_each_pair's_order": {"agree": 1, "disagree": 0}, "mean_difference": 0.235, "mean_absolute_difference_as_percent_of_the_mean_size": 63.5, "mean_absolute_difference_in_changes_between_members_as_percent_of_their_mean_size": 64.3}, "B2GP-PLYP-D3(BJ) against ωB97M-V": {"on_each_member's_sign": {"agree": 1, "disagree": 1}, "on_each_pair's_order": {"agree": 0, "disagree": 1}, "mean_difference": -0.335, "mean_absolute_difference_as_percent_of_the_mean_size": 90.5, "mean_absolute_difference_in_changes_between_members_as_percent_of_their_mean_size": 350.0}}}, {"quantity": "the peak of the total cross section for ionisation by electrons, in Å²", "methods_and_checks": ["The binary-encounter-Bethe (BEB) model, on PySCF's Hartree–Fock orbitals with its threshold moved to DFT's ionisation energy, or on G₀W₀'s levels from ωB97X-D3(BJ). Both have core potentials beyond Ne. On 1 measured peak cross section of a transition metal's compound, BEB on Hartree–Fock's levels is off by 0.30 Å² (2.0%), but that is too few to judge."], "members": [{"member": "Cr(CO)5(CNMe)", "BEB on Hartree–Fock's levels": 22.5, "BEB on G₀W₀'s levels": 26.5}, {"member": "Mo(CO)5(CNMe)", "BEB on Hartree–Fock's levels": 24.4, "BEB on G₀W₀'s levels": 28.5}, {"member": "W(CO)5(CNMe)", "BEB on Hartree–Fock's levels": 24.6, "BEB on G₀W₀'s levels": 28.7}], "agreement": {"BEB on G₀W₀'s levels against BEB on Hartree–Fock's levels": {"on_each_member's_sign": {"agree": 3, "disagree": 0}, "on_each_pair's_order": {"agree": 3, "disagree": 0}, "mean_difference": 4.07, "mean_absolute_difference_as_percent_of_the_mean_size": 17.1, "mean_absolute_difference_in_changes_between_members_as_percent_of_their_mean_size": 4.8}}}, {"quantity": "the mean static electronic polarisability, in Å³", "methods_and_checks": ["ωB97M-V without its VV10 term, in PySCF, with all electrons in x2c-TZVPPall and diffuse functions. The polarisability is the electronic part alone, from the dipole in small static fields. The check that follows covers only the members that are marked as within it. On 16 measured polarisabilities (of hydrides, halides, three metallocenes and OsO4), ωB97M-V is off by a mean of 0.31 Å³ (3.6%), which passes the limit of 6% that was set beforehand, as do its trends."], "members": [{"member": "Cr(CO)5(CNMe)", "ωB97M-V": 21.8}, {"member": "Mo(CO)5(CNMe)", "ωB97M-V": 24.5}, {"member": "W(CO)5(CNMe)", "ωB97M-V": 25.4}]}]}